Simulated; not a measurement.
{"formula": "BaPt2Ga4", "space_group": "Immm", "property": "plasma frequency and Fermi velocity", "method": {"name": "r²SCAN", "program": "The DFT code and BoltzTraP2 26.3.1", "known_error": "In our tests on 28 metals, its plasma frequencies missed the measured ones by 13% in the median and were mostly too high, most of all in the magnets Fe and FeSn, at 1.7 and 2.6 times the measured."}, "notes": ["BoltzTraP2 interpolated the bands from 1718 irreducible k-points. The sums over the Fermi surface are at 300 K, without spin–orbit coupling. The plasma frequency is Drude's, unscreened. All electrons are taken to have one mean free path λ, which isn't calculated. Correlations that make electrons heavier are left out."], "caution": "The crystal's structure or ground state is in some doubt; see the notes after the results.", "structure": {"cell": {"a": 4.44, "b": 6.908, "c": 8.781}, "sites": [["Ba", "2a", 0, 0, 0], ["Pt", "4j", 0.5, 0, 0.3245], ["Ga", "8l", 0, 0.1977, 0.3521]], "relaxed_in": "r²SCAN", "starting_structure": "a calculated one from the Alexandria database"}, "values": {"plasma_frequency_eV": 5.11, "rms_fermi_velocity_1e5_m_per_s": 7.59, "resistivity_times_mean_free_path_1e-16_ohm_m2": 15.3, "lowest_plasma_frequency_eV": 4.01, "highest_plasma_frequency_eV": 6.5, "resistivity_times_mean_free_path_along_best_axis_1e-16_ohm_m2": 10.1, "resistivity_times_mean_free_path_along_worst_axis_1e-16_ohm_m2": 23.7}, "ground_state": {"method": "r²SCAN", "program": "dft", "energy_above_hull_meV_per_atom": 15, "magnetic_order": "none"}, "notes_on_the_results": {"notes": ["The plasma frequency is 6.50 eV along a, 4.46 along b and 4.01 along c, with a root mean square of 5.11. On their own k-mesh, these sums have 0.33 states per eV and atom at the Fermi level.", "The resistivity times λ is 10.1 × 10⁻¹⁶ Ω m² along a, 18.4 along b and 23.7 along c, with a harmonic mean of 15.3.", "The remaining notes are on the crystal's structure and ground state.", "The crystal lies 15 meV per atom above another structure of this formula, one built by analogy with a form of NdPt₂Ga₄, in space group Pnma."]}, "run_times": {"this_property": ["r²SCAN single point with band energies (7 atoms, 360 k-points, bands at 106 k-points): 19 s on 4 vCPUs (AMD EPYC).", "r²SCAN single point with band energies, 6 runs (7 atoms, 360 k-points): from 11 s (bands at 268 k-points) to 22 s (bands at 1,718 k-points) on 16 vCPUs (AMD EPYC), summing to 85 s.", "BoltzTraP2, band interpolation and Boltzmann transport, 4 runs (7 atoms, 5 bands): from 8 s (106 irreducible k-points) to 28 s (1,718 irreducible k-points) on 4 vCPUs (AMD EPYC), summing to 60 s.", "Together these used 28 vCPU-minutes."]}}